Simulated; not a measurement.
{"formula": "RuS2", "space_group": "Pa-3", "property": "relaxed structure and ground state", "method": {"name": "BLYP", "program": "dft", "in_general": "The crystal is relaxed with density functional theory in a plane-wave PAW code, using BLYP, a GGA functional, with spin. DFT starts from a learned potential's guess (PET-MAD or PET-OMat) where that lies near the starting structure, and from the starting structure too where the guess goes far. A few collinear magnetic orders are tried wherever a moment survives, and the relaxation keeps the starting symmetry unless such an order lowers it. All this is at 0 K, for perfectly ordered crystals, without zero-point energy, spin–orbit coupling, a Hubbard U or long-range dispersion forces."}, "values": {"volume_Å3_per_atom": 16.02, "density_g_per_cm3": 5.71, "formation_energy_eV_per_atom": -0.452, "band_gap_eV": 0.64, "least_direct_gap_eV": 0.86, "magnetic_order": "none"}, "structure": {"cell": {"a": 5.771}, "sites": [["Ru", "4a", 0, 0, 0], ["S", "8c", 0.3866, 0.3866, 0.3866]], "relaxed_in": "BLYP", "starting_structure": "a measured one from the Crystallography Open Database", "before_relaxation": {"space_group": "Pa-3", "cell": {"a": 5.611}, "sites": [["Ru", "4a", 0, 0, 0], ["S", "8c", 0.3883, 0.3883, 0.3883]]}}, "measured": ["Measured at an unlisted temperature: a = 5.611 Å (Lutz et al., Acta Crystallographica C, 1990; COD 9016356). The relaxed volume is 8.8% larger. In the measured cell, the relaxed fractional coordinates put every atom within 0.02 Å of its measured place."], "notes_on_the_results": {"notes": ["Relaxed RuS₂: space group Pa-3, 12 atoms in the primitive cell, 16.02 Å³ per atom, 5.71 g/cm³", "Neighbours: Ru has 6 S at 2.42 Å [RuS₆ octahedron, angles 86 to 94°]. S has 1 S at 2.27 Å and 3 Ru at 2.42 Å.", "Formation energy: −0.452 eV per atom, from hcp Ru (space group P6_3/mmc) and orthorhombic S₈ (space group Fddd).", "Magnetism: no moments survive from a start with parallel spins.", "Band gap (BLYP): 0.64 eV, indirect, from a point near k = (0.45, 0, 0) to Γ. The least direct gap is 0.86 eV, at Γ. Here k is in the reciprocal axes of the conventional cell."]}, "run_times": {"this_calculation": ["BLYP single point, 3 runs (12 atoms): from 2 s (250 k-points) to 7 s (54 k-points, spin-polarised) on 4 vCPUs, summing to 14 s.", "BLYP relaxation (12 atoms, 5×5×5 k-mesh, 5 steps): 14 s on 4 vCPUs (Intel Xeon).", "BLYP single point with band energies, 3 runs (12 atoms, 128 k-points): from 2 s (bands at 7 k-points) to 11 s (bands at 59 k-points) on 4 vCPUs, summing to 19 s.", "Together these used 3.1 vCPU-minutes."]}}